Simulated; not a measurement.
{"formula": "LaAg(CO3)2", "space_group": "C2/c", "property": "electronic permittivity and Born charges", "method": {"name": "HSE06 perturbation theory, with the ions held, on the structure from r²SCAN", "program": "dft", "known_error": "In our tests of HSE06 on 19 crystals without moments, the electronic permittivity was typically 2% from the measured one, and at worst 35% too low."}, "notes": ["The indices and the reflectance, at normal incidence, hold well below the gap and above the vibrations, and the polarisability is by Clausius and Mossotti's relation. A single permittivity is a mean over directions, and the single index and the reflectance follow from the mean electronic permittivity. The principal indices are listed lowest first, and the birefringence is their spread.", "Tensors have x along a and y in the plane of a and b, and a Born tensor is that of the atom at its site's listed position, with a row for each direction of the field. An element's sites are numbered in the structure's order.", "The structure's stability wasn't tested in HSE06.", "The remaining notes are on the crystal's structure and ground state.", "r²SCAN puts Cu's and Ag's filled d levels too high, so such a compound's gap is typically 0.8 to 1.5 eV too narrow, and can close."], "values": {"electronic_permittivity": 2.93, "refractive_index": 1.71, "principal_refractive_indices": [1.636, 1.714, 1.78], "birefringence": 0.144, "reflectance_below_the_gap": 0.069, "electronic_polarisability_Å3_per_formula_unit": 12.8, "electronic_permittivity_tensor": [[3.08, 0, 0.11], [0, 2.68, 0], [0.11, 0, 3.03]], "born_charges_e": [{"site": "Ag", "mean": 1.2, "tensor": [[1.04, 0, 0.19], [0, 1.04, 0], [0.34, 0, 1.53]]}, {"site": "La", "mean": 4.32, "tensor": [[4.62, 0, -0.06], [0, 4.33, 0], [-0.32, 0, 4.02]]}, {"site": "C", "mean": 2.4, "tensor": [[3.07, -1.15, 0.49], [-1.25, 1.27, 0.51], [0.31, 0.7, 2.86]]}, {"site": "O1", "mean": -1.81, "tensor": [[-1.75, 0.39, -0.67], [0.4, -1.12, 0.01], [-0.45, -0.02, -2.55]]}, {"site": "O2", "mean": -1.83, "tensor": [[-2.78, 1.23, 0.13], [1.19, -1.73, -0.16], [0.07, -0.09, -0.98]]}, {"site": "O3", "mean": -1.53, "tensor": [[-1.37, 0.56, -0.01], [0.57, -1.11, -0.37], [0.06, -0.49, -2.11]]}]}, "structure": {"cell": {"a": 10.209, "b": 8.422, "c": 7.611, "beta": 122.92}, "sites": [["Ag", "4e", 0, 0.0685, 0.25], ["La", "4e", 0, 0.5995, 0.25], ["C", "8f", 0.2433, 0.3719, 0.2931], ["O", "8f", 0.1013, 0.3781, 0.1309], ["O", "8f", 0.151, 0.1992, 0.7146], ["O", "8f", 0.2312, 0.0546, 0.5424]], "relaxed_in": "r²SCAN", "starting_structure": "a calculated one from the Alexandria database"}, "ground_state": {"method": "r²SCAN", "program": "dft", "energy_above_hull_meV_per_atom": 34, "magnetic_order": "none"}, "run_times": {"this_property": ["HSE06 single point (20 atoms, 12 k-points): 16 s on 16 vCPUs (AMD EPYC).", "HSE06 DFPT permittivity and Born charges with their ground state (20 atoms, 12 k-points, further k-points of its own for the field's response): 79 s on 16 vCPUs (AMD EPYC).", "Together these used 25 vCPU-minutes."]}}